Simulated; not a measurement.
{"formula": "LiSrP3O9", "space_group": "P-1", "property": "effective masses", "method": {"name": "r²SCAN without spin–orbit coupling or phonons, as the bare bands' conductivity masses, averaged over each edge's carriers at 300 K", "program": "The DFT code and BoltzTraP2 26.3.1", "known_error": "We have no test on bands as narrow as its holes', whose masses depend strongly on the functional, and whose real carriers often hop as small polarons, while in our tests the electrons' masses of 12 semiconductors were 8% off HSE06's."}, "notes": ["A carrier's mass is the harmonic mean over directions.", "The distance to the next band is the least at one k-point, among the states within 0.1 eV of the edge.", "Coordinates of k are in the reciprocal axes of the conventional cell.", "The remaining notes are on the crystal's structure and ground state.", "The gap in r²SCAN is typically 20 to 30% too narrow, by our tests."], "values": {"electron_mass_mₑ": 0.54, "electron_masses_by_direction_mₑ": {"at 6° from a": 0.5, "at 26° from [1−1−1]": 0.52, "at 21° from [01−1]": 0.61}, "electron_density_of_states_mass_mₑ": 0.53, "effective_density_of_conduction_states_at_300_K_per_cm3": 9.8e+18, "conduction_bottom_at": "Γ", "distance_to_the_next_conduction_band_eV": 1.74, "hole_mass_mₑ": 12, "hole_masses_by_direction_mₑ": {"at 21° from [110]": 6.8, "at 27° from [1−10]": 13, "at 14° from the normal to the ab plane": 48}, "hole_density_of_states_mass_mₑ": 12, "effective_density_of_valence_states_at_300_K_per_cm3": 1e+21, "valence_top_at": "near k = (0.07, −0.11, 0.29)", "distance_to_the_next_valence_band_eV": 0.0}, "structure": {"cell": {"a": 6.783, "b": 7.196, "c": 7.388, "alpha": 83.48, "beta": 80.36, "gamma": 81.47}, "sites": [["Li", "2i", 0.034, 0.1754, 0.1743], ["Sr", "2i", 0.4834, 0.7721, 0.8487], ["P", "2i", 0.0878, 0.6145, 0.2166], ["P", "2i", 0.2708, 0.8445, 0.4418], ["P", "2i", 0.3501, 0.2858, 0.7668], ["O", "2i", 0.1238, 0.749, 0.0493], ["O", "2i", 0.1459, 0.3555, 0.6905], ["O", "2i", 0.1501, 0.4087, 0.2036], ["O", "2i", 0.181, 0.6715, 0.3849], ["O", "2i", 0.2082, 0.8561, 0.6434], ["O", "2i", 0.2437, 0.014, 0.3089], ["O", "2i", 0.3354, 0.1154, 0.902], ["O", "2i", 0.4329, 0.4408, 0.835], ["O", "2i", 0.4887, 0.2313, 0.5754]], "relaxed_in": "r²SCAN", "starting_structure": "a measured one from the Crystallography Open Database"}, "ground_state": {"method": "r²SCAN", "program": "dft", "energy_above_hull_meV_per_atom": 0, "magnetic_order": "none"}, "notes_on_the_results": {"notes": ["The interpolation failed our checks on a uniform k-mesh of 168 points, so these masses are from one of 440, with any finer points near the band edges."]}, "run_times": {"this_property": ["r²SCAN single point with band energies, 12 runs (28 atoms, 36 k-points): from 6 s (bands at 1 k-point) to 50 s (bands at 801 k-points) on 16 vCPUs (AMD EPYC), summing to 5.1 min.", "BoltzTraP2, band interpolation and Boltzmann transport (28 atoms, 9 bands, 610 irreducible k-points): 8 s on 4 vCPUs (Intel Xeon).", "BoltzTraP2, band interpolation and Boltzmann transport (28 atoms, 9 bands, 1,727 irreducible k-points): 33 s on 32 vCPUs (AMD EPYC).", "Together these used 1.7 vCPU-hours."]}}